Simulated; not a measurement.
{"formula": "Ba2Co2PaO6", "space_group": "R-3m", "property": "relaxed structure and formation energy", "method": {"name": "r²SCAN+U (U = 2.3 eV on Co)", "program": "dft", "known_error": "On oxides and halides with a U in our tests, it missed measured formation enthalpies by 0.03 eV per atom and volumes by 1% on average."}, "notes": ["A learned potential took the relaxation's first steps, and DFT finished it. No distortion of lower symmetry was looked for, except any that an order of spins or orbitals brings, so the crystal may be unstable against one.", "The values with spin–orbit coupling rest on a further run, with no atom moved and the spins started along c. All the others leave it out. With Pa to Cm we haven't tested the coupling's effect on the formation energy against measurement, and it can differ much between functionals and between programs.", "The hull is built from a list of measured and predicted phases of these elements, in the same method. Most of those were relaxed by a learned potential and then loosely by DFT, which in a few left the potential's cell as it was.", "The energies of the metals with a U, and of O₂, F₂ and Cl₂, each have a shift that is fitted to measured formation enthalpies.", "The formation energy is relative to bcc Ba, Co's fitted energy, tetragonal Pa and O₂'s fitted energy.", "Our list of phases has no other structure of this formula, so none was compared.", "Few compounds of Pa have been made, so a missing competing phase is likelier than usual.", "Protactinium has no stable isotope, so this crystal is radioactive.", "Its gap is called direct or indirect in the zone of the magnetic cell, which is twice as large as the crystal's primitive cell and folds its bands.", "In our tests on oxides, the gap in r²SCAN with a U missed measured ones by 0.5 eV on average, and was about as often too wide as too narrow.", "r²SCAN+U can choose the wrong magnetic order, or give one to a crystal that really has none."], "caution": "Some of these results are doubtful; see the notes after them.", "values": {"formation_energy_eV_per_atom": -2.616, "energy_above_hull_meV_per_atom": 159, "band_gap_eV": 2.22, "gap_is_direct": false, "least_direct_gap_eV": 2.31, "density_g_per_cm3": 6.48, "volume_Å3_per_atom": 16.75, "magnetic_order": "antiferromagnetic", "kind_of_order_is_decided_in_this_method": true, "net_moment_μB_per_formula_unit": 0.0, "formation_energy_with_spin_orbit_eV_per_atom": -2.627, "band_gap_with_spin_orbit_eV": 2.2, "dimensions_of_bonding": 3, "is_polar": false, "nearest_neighbours_Å": {"Co–O": 1.91, "Pa–O": 2.17, "Ba–O": 2.82}, "neighbours": {"Ba": "9 O (3 at 2.82 and 6 at 3.13 Å)", "Co": "3 O at 1.91 Å and 1 Co at 2.33 Å [CoO₃, with angles of 118°]", "Pa": "6 O at 2.17 Å [PaO₆ octahedron, angles 83 to 97°]", "O": "1 Co at 1.91 Å, 1 Pa at 2.17 Å and 3 Ba (1 at 2.82 and 2 at 3.13 Å)"}, "shortest_distances_of_other_pairs_Å": {"Ba–Co": 3.57, "Ba–Pa": 3.67, "Co–Pa": 3.91, "Ba–Ba": 3.95}, "lowest_mixture_of_other_formulas": [{"formula": "Ba4Pa2O9", "space_group": "P2_1/c", "share_of_atoms": 0.682, "formation_energy_eV_per_atom": -3.578, "structure_is_by_analogy": true}, {"formula": "CoO", "space_group": "P6_3mc", "share_of_atoms": 0.273, "formation_energy_eV_per_atom": -1.233, "structure_is_from": "the Materials Project"}, {"formula": "Co", "share_of_atoms": 0.045}], "energy_above_that_mixture_meV_per_atom": 159}, "structure": {"cell": {"a": 6.154, "c": 16.856}, "sites": [["Ba", "6c", 0, 0, 0.2178], ["Co", "6c", 0, 0, 0.4309], ["Pa", "3a", 0, 0, 0], ["O", "18h", 0.1559, 0.8441, 0.0829]], "relaxed_in": "r²SCAN+U (U = 2.3 eV on Co)", "before_relaxation": {"source": "a calculated one from the Alexandria database", "space_group": "R-3m", "cell": {"a": 6.2, "c": 16.93}, "sites": [["Ba", "6c", 0, 0, 0.2185], ["Co", "6c", 0, 0, 0.4301], ["Pa", "3a", 0, 0, 0], ["O", "18h", 0.1563, 0.8437, 0.0825]]}}, "notes_on_the_results": {"notes": ["Through its 9 O, Ba shares faces with 3 Ba and 1 Pa, edges with 3 Co and 3 Pa, and corners with 6 Ba and 3 Co. Through its 3 O, Co shares edges with 3 Ba, and corners with 3 Ba and 3 Pa. Through its 6 O, Pa shares faces with 2 Ba, edges with 6 Ba, and corners with 6 Co.", "The CoO in the mixture lies 4 meV per atom below its usual form, which is in space group Fm-3m (COD 1533087).", "The lowest calculated mixture of competing phases rests on the fitted energy of Co, with which that metal's compounds are usually off by 0.1 eV for each of its atoms, and seldom by over 0.3. Alloys and other metal-rich compounds of Co are left out in r²SCAN+U, and one of them might lower the mixture.", "Occupations of the d shells' natural orbitals, out of 1 for each spin, with U = 2.3 eV on Co: Co, majority 1.00 × 2, 0.98 × 2, 0.96 and minority 0.98 × 2, 0.40, 0.11 × 2.", "The electrons with a U may settle in several states, and this is the lowest that a search found in this cell."]}, "run_times": {"relaxation_and_ground_state": ["The learned potential PET-OMat, first guess at the structure, which DFT may not use (11 atoms): 10 s on 4 vCPUs (AMD EPYC).", "r²SCAN+U single point, 11 runs: from 7 s (11 atoms, 4×4×4 k-mesh, light settings) to 63 s (11 atoms, 6×6×6 k-mesh, spin-polarised) on 4 vCPUs, summing to 5.6 min.", "r²SCAN+U single point, 5 runs (22 atoms, spin-polarised): from 19 s to 54 s (both of those: 32 k-points, light settings) on 16 vCPUs (Intel Xeon), summing to 3.1 min.", "r²SCAN+U search for the lowest filling of the orbitals, 2 runs (16 k-points, spin-polarised, light settings): 19 s (11 atoms) and 33 s (22 atoms) on 4 vCPUs (Intel Xeon).", "r²SCAN+U relaxation (11 atoms, 4×4×4 k-mesh, spin-polarised, 8 steps): 50 s on 4 vCPUs (AMD EPYC).", "r²SCAN+U single point with band energies, 3 runs (22 atoms, spin-polarised): from 26 s (25 k-points, bands at 10 k-points) to 71 s (108 k-points, bands at 27 k-points) on 16 vCPUs (Intel Xeon), summing to 2.6 min.", "r²SCAN+U+SOC single point with band energies (22 atoms, 25 k-points, bands at 10 k-points): 1.8 min on 16 vCPUs (Intel Xeon).", "Together these used 2.5 vCPU-hours."]}}